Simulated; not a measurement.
{"formula": "Ba2ThS4", "space_group": "Pbam", "property": "electric field gradients and quadrupole couplings", "method": {"name": "r²SCAN+rVV10", "program": "dft", "known_error": "In our tests on 74 crystals, 83 quadrupole couplings of various elements lay typically 10% from the measured ones, and within 25% four times in five, though small ones can be far off."}, "notes": ["The gradients are for atoms at rest. Vzz is the tensor's principal value of largest size. A coupling is the size of eQVzz/h, for the isotope's tabulated quadrupole moment Q (Stone, IAEA, INDC(NDS)-0833, 2021). A site's number counts its element's sites in the structure's order.", "Spin–orbit coupling is left out, which can move the gradients at and beside Th. In our tests it moved some heavy elements' by next to nothing, and Bi's in Bi₂Se₃ by over half.", "We haven't compared a gradient at Th with measurement, so the known error doesn't cover it.", "The remaining notes are on the crystal's structure and ground state.", "The gap in r²SCAN+rVV10 is typically 20 to 30% too narrow, by our tests."], "caution": "Some of these results are doubtful; see the notes after them.", "structure": {"cell": {"a": 7.735, "b": 12.55, "c": 4.379}, "sites": [["Ba", "4g", 0.0788, 0.3186, 0], ["Th", "2b", 0, 0, 0.5], ["S", "4g", 0.2219, 0.0494, 0], ["S", "4h", 0.1364, 0.7992, 0.5]], "relaxed_in": "r²SCAN+rVV10", "starting_structure": "a calculated one from the Alexandria database"}, "values": {"sites": {"Ba": {"Vzz_1e21_V_per_m2": -7.27, "asymmetry": 0.7, "isotope": "137Ba", "quadrupole_coupling_size_MHz": 41.5, "highest_NQR_line_MHz": 22.4}, "Th": {"Vzz_1e21_V_per_m2": 27.1, "asymmetry": 0.66, "isotope": "229Th", "quadrupole_coupling_size_MHz": 2037, "highest_NQR_line_MHz": 570}, "S1": {"Vzz_1e21_V_per_m2": -0.83, "asymmetry": 0.95, "Vzz_axis": "at 55° to its shortest bond (to Th)", "isotope": "33S", "quadrupole_coupling_size_MHz": 1.4, "highest_NQR_line_MHz": 0.797}, "S2": {"Vzz_1e21_V_per_m2": -1.88, "asymmetry": 0.52, "Vzz_axis": "towards a neighbouring Th", "isotope": "33S", "quadrupole_coupling_size_MHz": 3.16, "highest_NQR_line_MHz": 1.65}}}, "ground_state": {"method": "r²SCAN+rVV10", "program": "dft", "energy_above_hull_meV_per_atom": 14, "magnetic_order": "none"}, "notes_on_the_results": {"notes": ["By Löwdin's projections, S1's p orbital along the axis of Vzz holds 1.58 electrons, and the two across it 1.59 each on average; S2's p orbital along the axis of Vzz holds 1.58 electrons, and the two across it 1.58 each on average. These counts move charge from anions to cations, so they compare only between sites with like neighbours, and to about 0.03 electron. In our tests an imbalance of under 0.2 electron followed the gradient poorly.", "Where the asymmetry is near 1, Vzz's sign and axis say little."]}, "run_times": {"this_property": ["r²SCAN+rVV10 single point with electric field gradients (14 atoms, 135 k-points): 10 s on 16 vCPUs (Intel Xeon).", "r²SCAN+rVV10 single point (14 atoms, 135 k-points): 11 s on 16 vCPUs (Intel Xeon).", "Together these used 5.6 vCPU-minutes."]}}